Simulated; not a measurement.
{"formula": "CrFe2Pd9", "space_group": "P4/mmm", "property": "magnetocrystalline anisotropy and orbital moments", "method": {"name": "r²SCAN with spin–orbit coupling, in the projected form, by second variation, summed by tetrahedra", "program": "dft", "known_error": "On 20 ferromagnetic metals in our tests, given their measured structures and orders, it had the measured easy direction for 16 and the anisotropy constant within a factor of two for 10, but another order can reverse its sign. r²SCAN has no unique form for spins that can tilt. On 60 random magnets with small cells, in the DFT code but with smearing, older PAW data and coarser k-meshes, the spin–orbit part in its multicollinear form, which we trust less, differed from the projected form's by a median of 21%, and had the other sign for 6. In the projected form, second variation came within 10% of self-consistent runs for 56 of the 58 of those that had both."}, "notes": ["In the calculated order, spins are opposed in all of the Cr–Fe pairs at 3.87 Å and in none of the Fe–Fe pairs at 3.88 Å. The real crystal's pattern can be another.", "The anisotropy is for 0 K, and includes the dipolar energy. We haven't tested the orbital moments against measurements.", "An element's sites are numbered as they come in the structure.", "The remaining notes are on the crystal's structure and ground state.", "r²SCAN puts the magnetic metals Cr, Fe and Co too low in energy beside many of their compounds, so one that has been made can seem unstable, most of all where that element is among its competing phases.", "r²SCAN can give a metal moments that are too large, or that the real one lacks, and can choose the wrong order."], "caution": "The crystal's structure or ground state is in some doubt; see the notes after the results.", "values": {"anisotropy_constant_MJ_per_m3": -0.77, "anisotropy_energy_meV_per_magnetic_atom": -0.28, "easy_plane_at_right_angles_to": "c", "direction_is_clear_of_the_k_point_error": true, "field_that_turns_it_out_of_the_plane_T": 5.2, "spin_magnetisation_T": 0.37, "orbital_moments_μB": {"spins along c": {"Cr": 0.011, "Fe": 0.068, "Pd1": 0.035, "Pd2": 0.033, "Pd3": 0.032, "Pd4": 0.033}, "spins along a": {"Cr": 0.021, "Fe": 0.07, "Pd1": 0.028, "Pd2": 0.034, "Pd3": 0.033, "Pd4": 0.036}}}, "structure": {"cell": {"a": 3.876, "c": 11.608}, "sites": [["Cr", "1a", 0, 0, 0], ["Fe", "2g", 0, 0, 0.3333], ["Pd", "1c", 0.5, 0.5, 0], ["Pd", "2e", 0, 0.5, 0.5], ["Pd", "2h", 0.5, 0.5, 0.3351], ["Pd", "4i", 0, 0.5, 0.1715]], "relaxed_in": "r²SCAN", "starting_structure": "a calculated one from the Alexandria database"}, "ground_state": {"method": "r²SCAN", "program": "dft", "energy_above_hull_meV_per_atom": 16, "magnetic_order": "ferrimagnetic", "kind_of_order_is_decided_in_this_method": false}, "notes_on_the_results": {"notes": ["Spin–orbit coupling is added to the collinear state by second variation. In r²SCAN the spin moments within atomic spheres are Cr −3.47, Fe 3.55, Pd1 0.15, Pd2 0.35, Pd3 0.34, Pd4 0.26 μB. The magnetic atoms are taken to be those of Cr and Fe.", "The spins lie in the plane at right angles to c. Along c they cost 0.279 meV per magnetic atom more, so K = −0.77 MJ/m³, to within about 0.08 from the k-points and how they are summed.", "In meV per magnetic atom, the energy along a less that along c is made of −0.139 from spin–orbit coupling in second variation with smearing, −0.058 from removing the smearing and −0.081 from the dipolar fields between the atoms (without a sample's shape). Half the change in each element's spin–orbit energy is Cr +0.032, Fe −0.037, Pd −0.138. That splits what two elements cause together equally between them, and would add up to the first part if second order were exact.", "Orbital moments are means over a site's atoms, projected on orthogonalised (Löwdin) atomic orbitals, in second variation, and positive where parallel to the atom's spin.", "As a magnet it has no easy axis, and so no magnetic hardness.", "The dipolar part is summed over the spin density of the run without spin–orbit coupling. It leaves out each atom's field on itself, taking an atom to be all the points that lie nearest to it.", "In its projected form, r²SCAN sees the spin density only along the direction that is being tested, so a tilt of the spins away from that direction has no exchange field.", "The finest k-mesh has 7,776 points. The directions' energies are summed on it by tetrahedra, which have no smearing but converge more slowly with the k-mesh. The density, the spin and orbital moments and the elements' shares have a Gaussian smearing of 0.1 eV. The PAW data and the cutoff, of 561 eV, are the defaults of the DFT code.", "The remaining notes are on the crystal's structure and ground state.", "The magnetic order is undecided, since the lowest states are too close to rank with confidence."]}, "run_times": {"this_property": ["r²SCAN single point (12 atoms, 288 k-points, spin-polarised): 28 s on 8 vCPUs (Intel Xeon).", "NumPy and SciPy, dipolar sum over the spin density: 6 s on 8 vCPUs (Intel Xeon).", "r²SCAN single point with force-theorem magnetic anisotropy, continued from the converged state, 2 runs (12 atoms, 288 k-points, spin-polarised): 2.7 min (2,304-point k-mesh for the non-self-consistent bands) and 5.7 min (7,776-point k-mesh for the non-self-consistent bands) on 8 vCPUs (Intel Xeon).", "Together these used 72 vCPU-minutes."]}}